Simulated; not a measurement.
{"formula": "Al4TiO8", "space_group": "C2/m", "property": "surface energy and band edges", "of": {"face": "(2 0 -1)", "termination": "O, with Al at 0.95 Å beneath it as cut"}, "method": {"name": "r²SCAN on a slab, with HSE06 for the band edges that are marked so", "program": "dft", "known_error": "In our tests on ten faces, ionisation energies were on average 0.4 eV off in HSE06 and 0.8 in r²SCAN, and up to 1.1 and 1.7 too low (MgO), and seven faces' affinities 0.3 and 0.4 eV off on average, and up to 0.9 and 1.2; the surface energy is untested."}, "notes": ["The band edges are the crystal's own, and leave out the face's states in the gap.", "The cut isn't flat, but goes round some atoms.", "The cut breaks 8.8 Al–O (1.88 Å) bonds per nm², for the two new faces together.", "The slab is bare and stoichiometric. A learned potential (PET-OMat) chose its cut and starting positions, from which r²SCAN relaxed it, with its middle held. A reconstruction may have been missed.", "The remaining notes are on the crystal's structure and ground state.", "The gap in r²SCAN is typically 20 to 30% too narrow, by our tests."], "structure": {"cell": {"a": 11.724, "b": 2.935, "c": 9.248, "beta": 123.82}, "sites": [["Al", "4i", 0.238, 0, 0.6323], ["Al", "4i", 0.4631, 0, 0.2892], ["Ti", "2a", 0, 0, 0], ["O", "4i", 0.1047, 0, 0.6846], ["O", "4i", 0.1702, 0, 0.2259], ["O", "4i", 0.3564, 0, 0.5435], ["O", "4i", 0.439, 0, 0.0834]], "relaxed_in": "r²SCAN", "starting_structure": "a calculated one, made by putting other elements into a structure from the Materials Project or the Crystallography Open Database and relaxing it with the learned potential PET-OMat", "slab": {"atoms": 39, "thickness_A": 17.5, "surface_cell": {"a": 2.93, "b": 7.86, "gamma": 79.2}}}, "values": {"surface_energy_J_per_m2": 1.06, "ionisation_energy_eV": 9.22, "electron_affinity_eV": 6.31, "ionisation_energy_hse06_eV": 10.06, "electron_affinity_hse06_eV": 5.89, "gap_at_face_eV": 2.06, "filled_surface_states_above_valence_top_eV": 0.85, "tensile_surface_stress_averaged_over_directions_N_per_m": 1.5, "outer_atoms_move_out_from_slab_middle_A": {"O": 0.01}}, "ground_state": {"method": "r²SCAN", "program": "dft", "energy_above_hull_meV_per_atom": 21, "magnetic_order": "none"}, "run_times": {"this_property": ["The learned potential PET-OMat, first guess at the structure, which DFT may not use (13 atoms): 16 s on 4 vCPUs (Intel Xeon).", "The learned potential PET-OMat, screening and relaxations of candidate slabs, 3 runs (at most 128 atoms): from 70 s (1 face) to 6.3 min (14 faces) on 16 vCPUs (Intel Xeon), summing to 9.1 min.", "r²SCAN relaxation in a fixed cell, 8 runs (cell with vacuum): from 10 s (26 atoms, 18 k-points, 5 steps) to 1.9 min (156 atoms, 4 k-points, 7 steps) on 16 vCPUs (AMD EPYC), summing to 5.8 min.", "r²SCAN single point, 7 runs: from 9 s (13 atoms, 105 k-points) to 25 s (26 atoms, 28 k-points, cell with vacuum) on 4 vCPUs (AMD EPYC), summing to 1.8 min.", "r²SCAN single point, 8 runs (cell with vacuum): from 12 s (39 atoms, 21 k-points) to 65 s (156 atoms, 6 k-points) on 16 vCPUs (AMD EPYC), summing to 4.3 min.", "r²SCAN single point with band energies, 4 runs (cell with vacuum): from 16 s (39 atoms, 28 k-points, bands at 44 k-points) to 2.2 min (156 atoms, 6 k-points, bands at 14 k-points) on 16 vCPUs (AMD EPYC), summing to 4.8 min.", "r²SCAN single point with band energies, 2 runs (13 atoms, bands at 1 k-point): 6 s (54 k-points) and 10 s (108 k-points) on 4 vCPUs (AMD EPYC).", "HSE06 single point with band energies (13 atoms, 108 k-points, bands at 3 k-points): 19 s on 16 vCPUs (AMD EPYC).", "HSE06 single point, 2 runs (26 atoms, 10 k-points, cell with vacuum): 82 s to 1.7 min each on 16 vCPUs (AMD EPYC).", "HSE06 single point, 2 runs (104 atoms, 4 k-points, cell with vacuum): 26 to 37 min each on 32 vCPUs (AMD EPYC).", "Together these used 41 vCPU-hours.", "These runs were for 4 cuts of its faces together."]}}